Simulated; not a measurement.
{"formula": "NiPdGe", "space_group": "P4/nmm", "property": "core-level shift in X-ray photoemission", "of": {"line": "Ge 3d", "reference": "germanium, in space group 227"}, "method": {"name": "r²SCAN without spin–orbit coupling, with a core electron lifted to the Fermi level on one atom in a supercell of 48 atoms, and the valence electrons relaxed (ΔSCF). Our own script subtracts the reference crystal's result", "program": "VASP 6.6.1, with our DFT code and pydefect 0.10.1 for a charged supercell's images", "known_error": "In our tests on 43 lines of metals it missed the measured shifts by 0.3 eV on average, and Pd's and Pt's in intermetallics were about 0.6 too high."}, "notes": ["The reference is counted from its valence band's top, so the shift is higher than it would be from its Fermi level, by up to its gap. The reference's hole is corrected for its periodic images, and that is subtracted with it.", "A positive shift is a higher binding energy than the reference's. The initial-state part is from the level's depth in the ground state, and the screening part is positive where the hole is screened less well than in the reference. Satellites, vibrations and surfaces are left out.", "The level's depth is from the crystal's own cell, and the screening part from two runs of the supercell with the same settings, with the hole and without. There the hole's atom is a species of its own, and the others may have softer PAW files.", "The reference was calculated at its measured structure."], "caution": "The crystal's structure or ground state is in some doubt; see the notes after the results.", "structure": {"origin_choice": 2, "cell": {"a": 3.609, "c": 6.214}, "sites": [["Ni", "2a", 0.75, 0.25, 0], ["Pd", "2c", 0.25, 0.25, 0.3604], ["Ge", "2c", 0.25, 0.25, 0.7561]], "relaxed_in": "r²SCAN", "starting_structure": "a calculated one from the Materials Project"}, "values": {"binding_energy_from_the_fermi_level_eV": 29.17, "binding_energy_shift_eV": -0.19, "initial_state_part_eV": 0.14, "screening_part_eV": -0.33, "counted_from": "the Fermi level", "reference_counted_from": "the valence band's top"}, "ground_state": {"method": "r²SCAN", "program": "our DFT code", "energy_above_hull_meV_per_atom": 0, "magnetic_order": "none"}, "notes_on_the_results": {"notes": ["The remaining notes are on the crystal's structure and ground state.", "Learned potentials relaxed some other structures of this formula and put them higher, and DFT didn't calculate them, so one may still be lower."]}, "run_times": {"this_property": ["Our DFT code, r²SCAN DFPT permittivity and Born charges with their ground state (2 atoms, 9×9×9 k-mesh, further k-points of its own for the field's response): 6 s on 4 vCPUs (AMD EPYC).", "pydefect, image-charge correction: 3 s on 4 vCPUs (AMD EPYC).", "Its runs, timed or not, include those on its reference."]}}